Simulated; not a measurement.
{"formula": "Co3PtSe8", "space_group": "C2/m", "property": "plasma frequency and Fermi velocity", "method": {"name": "r²SCAN+rVV10", "program": "The DFT code and BoltzTraP2 26.3.1", "known_error": "In our tests on 28 metals, its plasma frequencies missed the measured ones by 13% in the median and were mostly too high, most of all in the magnets Fe and FeSn, at 1.7 and 2.6 times the measured."}, "notes": ["BoltzTraP2 interpolated the bands from 1969 irreducible k-points. The sums over the Fermi surface are at 300 K, without spin–orbit coupling. The plasma frequency is Drude's, unscreened. All electrons are taken to have one mean free path λ, which isn't calculated. Correlations that make electrons heavier are left out."], "structure": {"cell": {"a": 10.081, "b": 7.115, "c": 7.927, "beta": 129.09}, "sites": [["Co", "2a", 0, 0, 0], ["Co", "4f", 0.25, 0.25, 0.5], ["Pt", "2b", 0, 0.5, 0], ["Se", "4i", 0.048, 0, 0.3361], ["Se", "4i", 0.4479, 0, 0.6493], ["Se", "8j", 0.2105, 0.2387, 0.1722]], "relaxed_in": "r²SCAN+rVV10", "starting_structure": "a calculated one from the Alexandria database"}, "values": {"plasma_frequency_eV": 3.74, "rms_fermi_velocity_1e5_m_per_s": 4.44, "resistivity_times_mean_free_path_1e-16_ohm_m2": 16.8, "lowest_plasma_frequency_eV": 2.9, "highest_plasma_frequency_eV": 4.15, "resistivity_times_mean_free_path_along_best_axis_1e-16_ohm_m2": 14.0, "resistivity_times_mean_free_path_along_worst_axis_1e-16_ohm_m2": 26.2}, "ground_state": {"method": "r²SCAN+rVV10", "program": "dft", "energy_above_hull_meV_per_atom": 49, "magnetic_order": "none"}, "notes_on_the_results": {"notes": ["The plasma frequency is 4.15 eV normal to the ab plane, 4.04 along b and 2.90 along a, with a root mean square of 3.74. On their own k-mesh, these sums have 0.50 states per eV and atom at the Fermi level.", "The resistivity times λ is 14.0 × 10⁻¹⁶ Ω m² normal to the ab plane, 14.6 along b and 26.2 along a, with a harmonic mean of 16.8."]}, "run_times": {"this_property": ["r²SCAN+rVV10 single point with band energies, 8 runs (12 atoms, 192 k-points): from 8 s (bands at 97 k-points) to 80 s (bands at 985 k-points) on 16 vCPUs, summing to 5.0 min.", "BoltzTraP2, band interpolation and Boltzmann transport, 4 runs (12 atoms): from 5 s (6 bands, 97 irreducible k-points) to 21 s (7 bands, 1,969 irreducible k-points) on 4 vCPUs, summing to 44 s.", "Together these used 83 vCPU-minutes."]}}